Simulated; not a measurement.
{"formula": "Ce3AlCrS7", "space_group": "P6_3", "property": "plasma frequency and Fermi velocity", "method": {"name": "r²SCAN", "program": "The DFT code and BoltzTraP2 26.3.1", "known_error": "In our tests on 28 metals, its plasma frequencies missed the measured ones by 13% in the median and were mostly too high, most of all in the magnets Fe and FeSn, at 1.7 and 2.6 times the measured."}, "notes": ["These are the figures of the magnetic order that is given, and can change much with that order.", "Where Ce's 4f states lie at the Fermi level, their correlation can make the real velocity and plasma frequency far lower.", "The remaining notes are on the crystal's structure and ground state.", "r²SCAN leaves the 4f electron of trivalent Ce at the Fermi level, which can make an insulator a metal. A partly filled 4f shell has several states in r²SCAN, and a calculation can end in one that is up to 0.1 eV per atom above the lowest.", "r²SCAN can give a metal moments that are too large, or that the real one lacks, and can choose the wrong order."], "caution": "Some of these results are doubtful; see the notes after them.", "values": {"plasma_frequency_eV": null, "rms_fermi_velocity_1e5_m_per_s": null, "resistivity_times_mean_free_path_1e-16_ohm_m2": null, "spin_polarisation_of_current_percent": null}, "structure": {"cell": {"a": 10.109, "c": 6.107}, "sites": [["Ce", "6c", 0.1387, 0.3754, 0], ["Al", "2b", "1/3", "2/3", 0.4228], ["Cr", "2a", 0, 0, 0.3072], ["S", "2b", "1/3", "2/3", 0.7862], ["S", "6c", 0.0873, 0.2283, 0.5608], ["S", "6c", 0.1007, 0.5821, 0.2761]], "relaxed_in": "r²SCAN", "starting_structure": "a calculated one from the Materials Project"}, "ground_state": {"method": "r²SCAN", "program": "dft", "energy_above_hull_meV_per_atom": 0, "magnetic_order": "ferromagnetic", "kind_of_order_is_decided_in_this_method": false}, "notes_on_the_results": {"notes": ["The sums over the Fermi surface are at 300 K, without spin–orbit coupling. The plasma frequency is Drude's, unscreened. All electrons are taken to have one mean free path λ, which isn't calculated. Correlations that make electrons heavier are left out. The figures below failed a check, so they are only a guide, and aren't given as values.", "The plasma frequency is 0.15 eV in the ab plane and 0.99 along c, with a root mean square of 0.58. The root-mean-square velocity is 1.77 × 10⁵ m/s.", "The resistivity times λ is 2500 × 10⁻¹⁶ Ω m² in the ab plane and 102 along c, with a harmonic mean of 283. A product of over 999 isn't given as a value, since it is only rough, and the k-mesh's noise can make it far too low.", "The mean plasma frequency is 0.58 eV for the majority spin and 0.00 eV for the minority spin, which add in squares. In these sums the two spins have 0.09 and 0.00 states per eV and atom. With one relaxation time, the current's spin polarisation is 100%, in favour of the majority spin.", "These figures aren't quite converged: between the two densest k-meshes that were used, the lowest, the middle and the highest plasma frequency differ by 0.00, 0.00 and 0.05 eV, and their root mean square by 5%.", "A plasma frequency under 0.2 eV may be mostly the k-mesh's noise.", "These figures fail our check of the slopes at some points, where the interpolated ones are about 8% too shallow.", "The remaining notes are on the crystal's structure and ground state.", "The magnetic order is undecided, since the runs disagree on how the lowest states rank.", "The Cr ions lie on a symmetry axis and, by a rough count from the net moment, may have their d level partly filled, and no run started from a Jahn–Teller distortion that alternates from ion to ion. So r²SCAN could have missed a gap that needs such a distortion, or an order of the orbitals or charges.", "The ground state's bands, in r²SCAN, touch or overlap only slightly, and that functional can close a real gap."]}, "run_times": {"this_property": ["r²SCAN single point with band energies, 73 runs (24 atoms, 288 k-points, spin-polarised): from 20 min to 43 min (both of those: bands at 429 k-points) on 16 vCPUs, summing to 37 h.", "BoltzTraP2, band interpolation and Boltzmann transport, 6 runs (24 atoms, 11 bands): from 3 s (120 irreducible k-points) to 56 s (2,508 irreducible k-points) on 4 vCPUs, summing to 83 s.", "BoltzTraP2, band interpolation and Boltzmann transport, 2 runs (24 atoms, 11 bands): 3.3 min (7,099 irreducible k-points) and 22 min (15,440 irreducible k-points) on 32 vCPUs (AMD EPYC).", "Together these used 605 vCPU-hours."]}}